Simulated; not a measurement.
{"formula": "Mg2HfZr4", "space_group": "Cmmm", "property": "electric field gradients and quadrupole couplings", "method": {"name": "r²SCAN", "program": "dft", "known_error": "In our tests on 74 crystals, 83 quadrupole couplings of various elements lay typically 10% from the measured ones, and within 25% four times in five, though small ones can be far off."}, "notes": ["The gradients are for atoms at rest. Vzz is the tensor's principal value of largest size. A coupling is the size of eQVzz/h, for the isotope's tabulated quadrupole moment Q (Stone, IAEA, INDC(NDS)-0833, 2021). A site's number counts its element's sites in the structure's order.", "Spin–orbit coupling is left out, which can move the gradients at and beside Hf. In our tests it moved some heavy elements' by next to nothing, and Bi's in Bi₂Se₃ by over half."], "caution": "Some of these results are doubtful; see the notes after them.", "structure": {"cell": {"a": 3.137, "b": 33.626, "c": 3.119}, "sites": [["Mg", "4i", 0, 0.2087, 0], ["Hf", "2c", 0.5, 0, 0.5], ["Zr", "4i", 0, 0.0678, 0], ["Zr", "4j", 0, 0.3639, 0.5]], "relaxed_in": "r²SCAN", "starting_structure": "a calculated one from the Alexandria database"}, "values": {"sites": {"Mg": {"Vzz_1e21_V_per_m2": -0.83, "asymmetry": 0.97, "Vzz_axis": "along b", "isotope": "25Mg", "quadrupole_coupling_size_MHz": 3.97, "highest_NQR_line_MHz": 1.06}, "Hf": {"Vzz_1e21_V_per_m2": 2.15, "asymmetry": 0.23, "isotope": "177Hf", "quadrupole_coupling_size_MHz": 175, "highest_NQR_line_MHz": 37.4}, "Zr1": {"Vzz_1e21_V_per_m2": -2.53, "asymmetry": 0.38, "isotope": "91Zr", "quadrupole_coupling_size_MHz": 10.8, "highest_NQR_line_MHz": 3.15}, "Zr2": {"Vzz_1e21_V_per_m2": 1.27, "asymmetry": 0.5, "isotope": "91Zr", "quadrupole_coupling_size_MHz": 5.39, "highest_NQR_line_MHz": 1.55}}}, "ground_state": {"method": "r²SCAN", "program": "dft", "energy_above_hull_meV_per_atom": 99, "magnetic_order": "none"}, "notes_on_the_results": {"notes": ["At Hf, Zr1 and Zr2, a coarser mesh of k-points may change the gradient by up to a quarter, or by 0.04 × 10²¹ V/m² where it is small.", "Where the asymmetry is near 1, Vzz's sign and axis say little."]}, "run_times": {"this_property": ["r²SCAN single point with electric field gradients, 2 runs (7 atoms): 15 s (1,120 k-points) and 19 s (2,464 k-points) on 16 vCPUs (AMD EPYC)."]}}